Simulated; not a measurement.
{"material": "amorphous Nb₂O₅", "defect": "electrons trapped by the film itself, singly and as a closed-shell pair", "method": "These results are calculated by density functional theory, in the hybrid HSE06 unless a key names another functional. The film is modelled by 6 periodic cells, with no surface, which were chosen from 8 for a low energy and a wide gap. First the learned potential PET-MAD-S 1.6 quenched them from the melt at about 60 K/ps, with springs to keep hot anions from pairing. r²SCAN then aged each by keeping whichever of over 100 local disturbances lowered it, and r²SCAN+rVV10 relaxed it to zero stress. Plain r²SCAN then relaxed its atoms once more. Each site is one cell, with the deepest trap that was found in it at each charge. A pair can lie elsewhere than a single carrier, or switch several bonds, so U needn't be one trap's. Our plane-wave PAW DFT code relaxed each charge at fixed volume and spin, first in r²SCAN (500 eV) from distorted starts and from the neighbouring charges' structures, and then in HSE06 (450 eV) from the best of those, at Γ. Spin–orbit coupling and zero-point motion are left out. Charged cells have Kumagai and Oba's correction, and vertical levels that of Gake et al., both in our own code, with the film's dielectric constants from perturbation theory in r²SCAN, at Γ in one to three of its cells.", "known_error": "In our tests, mostly on vacancies, H and main-group guests in oxides and nitrides, a site's thermodynamic level in HSE06 moved by 0.05 eV in VASP at the same structures (root mean square), by 0.2 in a cell four times as large, and by 0.2 with 60% more starts, which moved a mean of six sites by 0.1. Most hardly moved, and a few by 1 eV or more. Those starts moved HSE06's vertical levels by 0.4 eV, and formation energies in both HSE06 and r²SCAN by 0.2, apart from two sites in Si₃N₄. Where we compared them, HSE06's gaps of such cells lay from about 1.5 eV under measured ones (SiO₂ and AlN) to about 1 over (Nb₂O₅), so whether a level near an edge is in a real film's gap isn't settled.", "check_against_measurements": "In HSE06, eleven vertical levels in amorphous oxides were 0.9 eV from measured absorption, photoemission and detrapping energies (root mean square), which misses our bar of 0.6, though an absorption also has the attraction that these leave out. The error in a change was 1.2 eV, against 2.1 for predicting none. HSE06's thermodynamic levels in two silicate glasses failed against redox potentials in melts: under 80% of pairs were in order, and changes were worse than predicting none. A melt compensates each charge and these cells don't, and the errors follow the defect's charge, by about 1 eV for each unit.", "warnings": ["Some of these results are doubtful; see the notes after them."], "definitions": "A level is the Fermi level at which two relaxed charges are equal in energy, whatever barrier lies between them. A vertical level keeps the atoms of its first charge, and has no attraction between electron and hole. Each method's edges are its own highest filled and lowest empty levels of the same cell with nothing added. They can be tail states, and they and the film's own traps can lie on the miscoordinated atoms that a fast quench leaves. U is the level at which a charge gains an electron less that at which it loses one. A carrier counts as spread if under about half of it lies in a sphere of 15 atoms' volume. So small a cell can't hold a shallow, hydrogen-like state. A state with no unpaired electron is spin-restricted. Each method has its own state of each charge, which is the lowest that it found, except that one with a spread carrier has to be 0.7 eV lower to count. Charges that weren't tried can be lower, as the film itself can trap further carriers. A bond is any contact within 0.45 Å of the covalent radii's sum that no third atom bridges at over 80°. An atom's spin or share is that in its Voronoi cell.", "charges_tried": ["0", "−1", "−2"], "site": "4 of 6", "the_host_cells_atoms_by_number_of_bonds_in_r2scan": {"Nb": {"5": 10, "6": 20}, "O": {"2": 56, "3": 18, "4": 1}}, "structure_before_relaxing_made_from_the_r2scan_host": {"lattice_angstrom": [[11.146, -0.055, -0.08], [-0.055, 11.798, -0.099], [-0.082, -0.099, 11.873]], "positions_angstrom": {"Nb1": [10.47, 2.58, 9.52], "Nb2": [3.68, 3.13, -0.03], "Nb3": [6.65, 0.6, 6.44], "Nb4": [0.26, 9.41, 7.47], "Nb5": [9.34, 5.57, 2.59], "Nb6": [10.39, 7.79, 9.98], "Nb7": [5.37, 7.51, 9.48], "Nb8": [9.34, 8.76, 0.7], "Nb9": [3.93, 10.33, 2.14], "Nb10": [6.55, 10.57, 11.23], "Nb11": [3.1, 10.38, 9.17], "Nb12": [10.72, 11.57, 2.55], "Nb13": [5.12, 1.11, 9.78], "Nb14": [1.64, 2.27, 4.47], "Nb15": [2.14, 8.48, 4.59], "Nb16": [8.11, 5.39, 8.42], "Nb17": [1.86, 1.75, 8.07], "Nb18": [5.87, 4.78, 1.79], "Nb19": [5.63, 8.73, 5.91], "Nb20": [1.47, 5.82, 3.43], "Nb21": [4.78, 4.15, 8.22], "Nb22": [3.64, 6.84, 0.79], "Nb23": [1.7, 0.52, 11.79], "Nb24": [6.46, 5.13, 5.18], "Nb25": [0.69, 5.01, 11.75], "Nb26": [6.64, 7.96, 3.22], "Nb27": [9.17, 11.28, 8.78], "Nb28": [8.69, 2.43, 3.81], "Nb29": [9.97, 0.53, 5.99], "Nb30": [5.19, 1.92, 3.35], "O31": [2.79, 11.34, 1.15], "O32": [0.78, 3.27, 8.57], "O33": [10.88, 1.05, 7.68], "O34": [3.73, 1.15, 11.25], "O35": [7.71, 8.61, 1.93], "O36": [5.5, 10.5, 0.78], "O37": [5.22, 9.15, 3.36], "O38": [7.05, 2.05, 2.93], "O39": [9.3, 6.78, 8.54], "O40": [10.98, 8.51, 11.62], "O41": [3.54, 8.6, 1.35], "O42": [7.61, 10.67, 9.28], "O43": [3.34, 0.56, 8.66], "O44": [4.88, 2.85, 1.57], "O45": [8.71, 8.02, 10.79], "O46": [10.67, 11.26, 4.52], "O47": [3.74, 8.68, 8.97], "O48": [4.46, 7.05, 11.06], "O49": [5.46, 6.65, 2.04], "O50": [0.68, 8.82, 5.71], "O51": [0.25, 0.19, 0.81], "O52": [9.5, 3.63, 2.65], "O53": [5.95, 8.1, 7.56], "O54": [1.2, 4.05, 4.24], "O55": [2.27, 4.12, 11.06], "O56": [5.87, 1.33, 8.02], "O57": [7.53, 4.72, 1.22], "O58": [9.52, 0.96, 10.0], "O59": [4.6, 4.92, 0.31], "O60": [10.79, 3.33, 11.17], "O61": [5.64, 4.2, 3.63], "O62": [5.65, 6.83, 4.95], "O63": [2.4, 6.55, 4.9], "O64": [10.42, 2.09, 4.99], "O65": [6.57, 4.01, 8.55], "O66": [7.74, 6.12, 3.52], "O67": [3.76, 8.74, 5.72], "O68": [7.66, 5.62, 6.64], "O69": [9.22, 3.83, 8.86], "O70": [1.75, 1.43, 6.16], "O71": [8.4, 0.6, 7.42], "O72": [2.17, 2.29, 0.83], "O73": [9.35, 0.8, 2.59], "O74": [4.86, 10.95, 9.82], "O75": [3.19, 3.01, 7.8], "O76": [5.92, 10.69, 6.22], "O77": [4.64, 3.03, 10.05], "O78": [1.69, 10.52, 7.75], "O79": [6.51, 0.75, 10.94], "O80": [1.98, 6.66, 0.03], "O81": [2.07, 10.57, 10.63], "O82": [9.48, 6.91, 1.29], "O83": [2.92, 5.59, 2.27], "O84": [1.12, 1.07, 3.18], "O85": [2.67, 10.02, 3.59], "O86": [4.35, 5.82, 8.65], "O87": [4.84, 0.18, 3.02], "O88": [6.87, 6.36, 9.53], "O89": [1.31, 7.75, 3.05], "O90": [8.31, 10.37, 0.1], "O91": [0.3, 5.17, 1.65], "O92": [8.21, 0.77, 5.09], "O93": [1.15, 1.26, 10.05], "O94": [5.22, 4.37, 6.32], "O95": [7.29, 8.69, 4.86], "O96": [10.28, 9.82, 2.03], "O97": [6.2, 8.87, 10.42], "O98": [3.42, 2.43, 4.03], "O99": [10.58, 6.01, 3.82], "O100": [10.81, 5.98, 10.52], "O101": [10.35, 9.77, 9.21], "O102": [9.87, 10.46, 6.92], "O103": [5.71, 1.64, 5.25], "O104": [7.9, 3.68, 4.92], "O105": [0.57, 7.92, 8.5]}}, "gap_in_hse06_ev": 4.3, "gap_in_r2scan_ev": 3.21, "levels": [{"charges": "0/−1", "above_valence_edge_in_hse06_ev": 3.98, "below_conduction_edge_in_hse06_ev": 0.32, "above_valence_edge_in_r2scan_ev": 3.16}, {"charges": "−1/−2", "above_valence_edge_in_hse06_ev": 4.32, "below_conduction_edge_in_hse06_ev": -0.02, "above_valence_edge_in_r2scan_ev": 3.56, "notes_on_hse06": ["Here it lies above the conduction edge, so charge −2 is at best metastable."]}, {"charges": "0/−2", "above_valence_edge_in_hse06_ev": 4.15, "below_conduction_edge_in_hse06_ev": 0.15, "above_valence_edge_in_r2scan_ev": 3.36}], "vertical_levels": [{"from_charge": "−1", "to_charge": "0", "above_valence_edge_in_hse06_ev": 3.29, "below_conduction_edge_in_hse06_ev": 1.01}, {"from_charge": "−2", "to_charge": "−1", "above_valence_edge_in_hse06_ev": 3.01, "below_conduction_edge_in_hse06_ev": 1.29}], "u_by_charge_in_hse06_ev": {"−1": 0.34}, "states_in_hse06": [{"charge": "0", "unpaired_electrons": 0, "lowest_of_the_charges_tried_at_fermi_levels": "below 3.98 eV", "unpaired_electrons_tried_in_either_method": [0], "starts": {"HSE06": 1, "r²SCAN": 1}, "largest_force_ev_per_angstrom": 0.02}, {"charge": "−1", "unpaired_electrons": 1, "carriers": "bound", "lowest_of_the_charges_tried_at_fermi_levels": "above 3.98 eV", "correction_included_in_hse06_ev": 0.03, "atoms_with_most_spin": [{"atom": "Nb30", "spin": 0.54, "bonds": "O at 1.81, O at 1.97, O at 1.99, O at 2.00, O at 2.09, O at 2.37 Å"}, {"atom": "Nb3", "spin": 0.12, "bonds": "O at 1.81, O at 1.83, O at 1.93, O at 2.02, O at 2.07 Å"}, {"atom": "Nb14", "spin": 0.1, "bonds": "O at 1.81, O at 1.83, O at 1.86, O at 1.91, O at 2.40 Å"}], "other_minima": [{"uncorrected_energy_over_this_in_hse06_ev": 0.09, "unpaired_electrons": 1}, {"uncorrected_energy_over_this_in_hse06_ev": 0.19, "unpaired_electrons": 1}], "unpaired_electrons_tried_in_either_method": [1], "starts": {"HSE06": 6, "r²SCAN": 7}, "largest_force_ev_per_angstrom": 0.022}, {"charge": "−2", "unpaired_electrons": 0, "carriers": "bound", "correction_included_in_hse06_ev": 0.16, "trapped_pairs": [{"what": "a pair of electrons", "mainly_on": [{"atom": "Nb29", "share": 0.3, "bonds": "O at 1.90, O at 1.98, O at 2.08, O at 2.08, O at 2.18, O at 2.22 Å"}, {"atom": "Nb28", "share": 0.29, "bonds": "O at 1.84, O at 2.03, O at 2.04, O at 2.07, O at 2.14, O at 2.16 Å"}]}], "unpaired_electrons_tried_in_either_method": [0], "starts": {"HSE06": 1, "r²SCAN": 16}, "largest_force_ev_per_angstrom": 0.028, "relaxed_positions_of_atoms_that_moved_over_0.15_angstrom": {"Nb28": [8.75, 2.31, 4.12], "Nb29": [9.98, 0.68, 5.92], "O52": [9.43, 3.71, 2.83], "O54": [1.36, 4.06, 4.17], "O64": [10.66, 2.23, 4.91], "O71": [8.4, 0.79, 7.42], "O92": [8.1, 0.5, 5.05], "O100": [10.92, 6.1, 10.5], "O104": [7.86, 3.56, 5.14], "O105": [0.4, 7.97, 8.38]}}], "notes_on_the_results": {"warnings": ["A later check found that this learned potential's quench tends to leave Nb₂O₅ too open. We haven't tested how that affects the defects."]}}